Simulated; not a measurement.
{"formula": "Cd3BeSe4", "space_group": "P-43m", "property": "point defect", "of": {"defect": "Br on Se's site"}, "method": {"name": "r²SCAN+rVV10 supercell at one k-point, searched from several starting structures in PBEsol, corrected for its size, and set against HSE06's band edges", "program": "VASP 6.6.1, with our DFT code for the band edges and the permittivity, and pydefect 0.10.1 for the correction"}, "notes": ["Charges from +1 to −3 were calculated, in a supercell of 48 atoms whose images lie 10.1 Å apart. There, at one mean-value k-point, away from Γ, VASP relaxed 20 defect structures with PBEsol, and then, with r²SCAN+rVV10, the best at each charge that the defect held. A relaxation stops, often at its first step in the second functional, once it is predicted to gain under 4 meV more in the first or 8 meV in the second, and that gain is counted. One that runs out of steps may have up to 50 meV left. The size correction (after Kumagai and Oba) uses a static permittivity of 9.6.", "Only the nearest neighbours are listed, so longer bonds may be left out.", "The remaining notes are on the crystal's structure and ground state.", "The gap in r²SCAN+rVV10 is typically 20 to 30% too narrow, by our tests."], "caution": "Some of these results are doubtful; see the notes after them.", "structure": {"cell": {"a": 5.855}, "sites": [["Cd", "3c", 0, 0.5, 0.5], ["Be", "1a", 0, 0, 0], ["Se", "4e", 0.2238, 0.2238, 0.2238]], "relaxed_in": "r²SCAN+rVV10", "starting_structure": "a calculated one from the Alexandria database"}, "values": {"host_band_gap_eV": 2.12, "stable_charges": [1, 0], "transition_levels": [{"charges": "+1/0", "above_valence_band_eV": 2.1, "below_conduction_band_eV": 0.02, "kind": "shallow donor"}], "formation_energy_with_fermi_level_at_valence_band_top_eV": {"+1": -1.01, "0": 1.09, "-1": 3.57}, "formation_energy_with_fermi_level_in_mid_gap_eV": 0.05, "growth_for_these_energies": {"favours_the_defect": "most", "chemical_potentials_from_elements_at_0_K_eV": {"Br": -1.57, "Se": -1.45}, "in_equilibrium_with": ["the phases into which the crystal would decompose, in its place", "elemental Cd", "solid CdSe from the Materials Project", "solid CdBr₂ from the Materials Project"]}}, "ground_state": {"method": "r²SCAN+rVV10", "program": "our DFT code", "energy_above_hull_meV_per_atom": 37, "magnetic_order": "none"}, "notes_on_the_results": {"notes": ["Aligned by the mean electrostatic potential, HSE06's valence-band top lies 0.27 eV below r²SCAN+rVV10's, and its conduction-band bottom 0.22 eV above r²SCAN+rVV10's, whose gap is 1.63 eV with the supercell's settings. Unless it is said below, a deep level stays put while those edges move, so its depth changes by that edge's shift.", "The level (+1/0) is shallow: no deeper state of its electron was found by a search that began in PBEsol, and a hydrogen-like model with a calculated band mass of 0.15 free-electron masses binds it by roughly 0.022 eV. No negative state was found to be stable in the gap (though the crossing (+1/−1) lies only 0.17 eV inside the conduction band).", "At a charge of +1, it has 1 Be at 2.38 Å and 3 Cd at 2.90 Å, where Se had 1 Be at 2.27 Å and 3 Cd at 2.64 Å.", "At a charge of −1 it or the atoms near it can rearrange, but the best such structure that was found misses being stable by 0.36 eV where it comes nearest: it has 1 Be at 2.10 Å and 3 Cd at 2.91 to 2.93 Å, where Se had 1 Be at 2.27 Å and 3 Cd at 2.64 Å, and lies 0.9 Å off the site, and 3 Cd atoms have moved 0.7 to 0.8 Å off their sites.", "These energies put the crystal 37 meV per atom above its competing phases of other formulas, so it is taken as level with them, which narrows the chemical potentials' range or fixes them.", "With the Fermi level at the valence-band top, the formation energy is 6.74 eV at a charge of −2 and 9.83 eV at −3. By these runs those charges are never stable, and in a larger cell the defect may not keep them.", "Br₂ is taken as no richer than at 1000 K and 1 bar, and all else is at 0 K. With the Fermi level less than 1.01 eV above the valence-band top its energy is below zero, so it would form until it had pushed the Fermi level back."], "on_the_method": {"known_error": "Twenty donors' levels were 0.15 eV from measured ones on average, but the seven deeper than 0.1 eV were 0.4 off and the worst 1.4; formation energies were 0.5 eV off for Schottky and Frenkel pairs, nearly all in halides, and a like calculation of neutral oxygen vacancies was 0.8 eV off."}}, "run_times": {"this_property": ["Our DFT code, r²SCAN single point, 2 runs (8 atoms): 6 s (54 k-points) and 11 s (256 k-points) on 4 vCPUs (AMD EPYC).", "Our DFT code, r²SCAN single point with band energies, 2 runs (8 atoms, 54 k-points): 7 s (bands at 6 k-points) and 8 s (bands at 19 k-points) on 4 vCPUs (AMD EPYC).", "Our DFT code, HSE06 single point with band energies (8 atoms, 54 k-points, bands at 1 k-point): 24 s on 16 vCPUs (AMD EPYC).", "Our DFT code, r²SCAN single point with band energies (8 atoms, 5×5×5 k-mesh, bands at 4 k-points): 7 s on 4 vCPUs (AMD EPYC).", "Our DFT code, r²SCAN DFPT Γ-point phonons, permittivity and Born charges with their ground state (8 atoms, 5×5×5 k-mesh, further k-points of its own for the field's response): 39 s on 16 vCPUs (AMD EPYC).", "pydefect, finite-size charge corrections, 22 runs: 2 to 3 s each on 4 vCPUs (AMD EPYC), summing to 51 s.", "Its runs, timed or not, include those on the perfect crystal, and any on an element, but not those behind its hull of competing phases."]}}